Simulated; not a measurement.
{"formula": "Ni3Ir", "space_group": "C2/m", "property": "Mössbauer parameters", "of": {"nucleus": "193Ir"}, "method": {"name": "r²SCAN", "program": "dft", "known_error": "These runs use the DFT code's usual PAW data, as the ground state did."}, "notes": ["The hyperfine field rests on the calculated magnetic order, leaves out its orbital and dipolar parts, which can be as large, and isn't given as a value. It has hardly been tested at this nucleus, and may be several times off.", "Spin–orbit coupling is left out, which can move the gradients at and beside Ir. In our tests it moved some heavy elements' by next to nothing, and Bi's in Bi₂Se₃ by over half.", "The gradients are those of the magnetic state, whose order, uneven filling of the orbitals or slight distortion can give a site a gradient or an asymmetry that the structure's symmetry forbids.", "The remaining notes are on the crystal's structure and ground state.", "r²SCAN can give a metal moments that are too large, or that the real one lacks, and can choose the wrong order."], "structure": {"cell": {"a": 8.431, "b": 2.576, "c": 4.366, "beta": 100.57}, "sites": [["Ni", "2a", 0, 0, 0], ["Ni", "4i", 0.251, 0, 0.7544], ["Ir", "2d", 0, 0.5, 0.5]], "relaxed_in": "r²SCAN", "starting_structure": "a calculated one from the Alexandria database"}, "values": {"sites": {"Ir": {"isomer_shift_mm_per_s": 1.04, "quadrupole_splitting_mm_per_s": -0.58, "Vzz_1e21_V_per_m2": -3.52, "asymmetry": 0.67, "Vzz_axis": "along b (towards a neighbouring Ir)", "contact_hyperfine_field_T": null}}}, "ground_state": {"method": "r²SCAN", "program": "dft", "energy_above_hull_meV_per_atom": 20, "magnetic_order": "ferromagnetic"}, "notes_on_the_results": {"notes": ["The parameters are for atoms at rest. Velocities are for the γ ray of 73 keV. The splitting has the sign of eQVzz, for the ground level's tabulated quadrupole moment Q of +751 mb (Stone, IAEA, INDC(NDS)-0833, 2021).", "At Ir, a coarser mesh of k-points changes the quadrupole splitting by 0.03 mm/s.", "At Ir the calculation gives a contact hyperfine field of −40.6 T, counted as positive along the crystal's net spin moment.", "By Löwdin's projections in the DFT code, Ir's d orbitals hold 8.04 electrons, and dxy + dx²−y² − (dxz + dyz)/2 − dz² is +0.15, with z along the axis of Vzz. These counts move charge from anions to cations, so they compare only between sites with like neighbours, and to about 0.03 electron. A positive imbalance makes Vzz more positive, but uneven p orbitals, which aren't counted, often outweigh it.", "The isomer shift is against Ir metal, from the density at the nucleus by a straight line that is fitted to the measured shifts of 7 sites. So few sites make the known error itself unsure, and five of them are complex ions, which we calculated in salts of our own choice.", "The remaining notes are on the crystal's structure and ground state.", "Another structure of this formula, one from Alexandria in space group Pnma, lies 6 meV per atom below the crystal."]}, "run_times": {"this_property": ["r²SCAN single point with electric field gradients (4 atoms, 21,296 k-points, spin-polarised): 2.8 min on 16 vCPUs (Intel Xeon).", "r²SCAN single point with electric field gradients on a coarser k-mesh as a check (4 atoms, 8,192 k-points, spin-polarised): 2.4 min on 16 vCPUs (Intel Xeon).", "r²SCAN single point (4 atoms, 5,184 k-points, spin-polarised): 69 s on 16 vCPUs (AMD EPYC).", "Together these used 1.7 vCPU-hours."]}}